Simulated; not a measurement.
{"formula": "La3GaO", "space_group": "Pm-3m", "property": "surface energy and work function", "of": {"face": "(1 1 1)", "termination": "half a plane of O, with La3Ga at 1.44 Å beneath it as cut"}, "method": {"name": "r²SCAN+rVV10 on a slab", "program": "dft"}, "notes": ["The cut leaves half of one plane on each side, and a face that ends in a whole plane can have very different values.", "The cut breaks 13.9 La–Ga (3.53 Å), 13.9 La–La (3.53 Å) and 7.0 La–O (2.49 Å) bonds per nm², for the two new faces together.", "The slab is bare and stoichiometric. A learned potential (PET-OMat) chose its cut and starting positions, from which r²SCAN+rVV10 relaxed it."], "caution": "Some of these results are doubtful; see the notes after them.", "structure": {"cell": {"a": 4.986}, "sites": [["La", "3c", 0, 0.5, 0.5], ["Ga", "1a", 0, 0, 0], ["O", "1b", 0.5, 0.5, 0.5]], "relaxed_in": "r²SCAN+rVV10", "starting_structure": "a calculated one, made by putting other elements into a structure from the Materials Project or the Crystallography Open Database and relaxing it with the learned potential PET-OMat", "slab": {"atoms": 50, "thickness_A": 14.4, "surface_cell": {"a": 7.05, "b": 12.21, "gamma": 90.0}}}, "values": {"surface_energy_J_per_m2": null, "work_function_eV": null}, "ground_state": {"method": "r²SCAN+rVV10", "program": "dft", "energy_above_hull_meV_per_atom": 1, "magnetic_order": "none"}, "notes_on_the_results": {"notes": ["More than 3.5 Å below the face, neighbouring atoms move 0.5 Å against each other as the slab relaxes, so it may no longer be a piece of this crystal. So its figures are unreliable, and none is given as a value."], "on_the_method": {"known_error": "None applies, since it gives no value."}}, "run_times": {"this_property": ["The learned potential PET-OMat, first guess at the structure, which DFT may not use (5 atoms): 9 s on 4 vCPUs (AMD EPYC).", "The learned potential PET-OMat, screening and relaxations of candidate slabs, 3 runs (at most 112 atoms): from 89 s (1 face) to 2.0 min (7 faces) on 16 vCPUs, summing to 5.1 min.", "r²SCAN+rVV10 relaxation in a fixed cell (15 atoms, 64 k-points, cell with vacuum, 4 steps): 42 s on 4 vCPUs (Intel Xeon 6975P-C).", "r²SCAN+rVV10 relaxation in a fixed cell, 3 runs (cell with vacuum): from 50 s (20 atoms, 48 k-points, 6 steps) to 6.3 min (50 atoms, 18 k-points, 9 steps) on 16 vCPUs (AMD EPYC), summing to 8.5 min.", "r²SCAN+rVV10 single point, 4 runs: from 28 s (5 atoms, 1,672 k-points) to 45 s (5 atoms, 1,472 k-points) on 4 vCPUs, summing to 2.5 min.", "r²SCAN+rVV10 single point, 4 runs: from 40 s (10 atoms, 920 k-points) to 3.6 min (50 atoms, 40 k-points, cell with vacuum) on 16 vCPUs (AMD EPYC), summing to 6.5 min.", "Together these used 5.6 vCPU-hours.", "These runs were for 4 cuts of its faces together."]}}